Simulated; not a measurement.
{"material": "amorphous Hf₀.₇Zn₀.₃O₁.₇ on 4H-SiC", "family": "amorphous insulators on GaN and silicon carbide", "design": {"channel": "4H-SiC", "host": "Hf", "guest": "Zn", "share": 0.3, "nitrogen": 0}, "what": "one periodic stack of amorphous Hf₀.₇Zn₀.₃O₁.₇ and 4H-SiC(0001), with two interfaces", "formula": "Hf26Zn11C120H24O75Si120", "method": "Quenched from the melt with the learned potential PET-MAD, and partly relaxed in r²SCAN with the channel's inner planes held. The barriers use this stack's line-up, HSE06 edges for the channel, and dielectric-dependent PBE0 edges for the vibrating glass. The channel is two mirrored halves, whose backs are capped with hydrogen and face each other across a gap.", "check_against_measurements": {"summary": "Barriers for holes were compared with 18 photoemission values from three groups, mostly of simple oxides on GaN. A change of insulator within one group's values was 0.63 eV off, against 1.03 eV for predicting no change, but among the metal oxides alone it was hardly better than predicting no change. Barriers for electrons failed the same check (1.6 eV off, no better than no change), and oxynitrides, the interface's own dipole and the other properties are unchecked.", "properties": {"barrier for holes": {"bar": "missed, with an error in a change of 0.63 eV, where 0.5 was allowed and predicting no change gives 1.03", "least_change_taken_as_resolved": "0.65 eV"}}, "failed": {"barrier for electrons": "an error in a change of 1.63 eV, against a bar of 0.50 and 1.60 for predicting no change"}}, "known_limit": "Against 12 measured cases on GaN and SiC, ten of this method's conduction edges were within about 0.8 eV, as often high as low. MgO's was about 3 eV too low, and that of an oxide of Al and Ti 1.5 eV too high. So a change in the barrier for electrons between insulators was no better than predicting none.", "caveats": ["By our own rule, a cell is partly crystallised if its cations' strongest Bragg peak is over half a perfect crystal's. Glassy ones have 0.15 to 0.4 of it, and some lie between.", "The hybrid's gaps of these glasses can miss those of real films by about 2 eV either way. Silica's is 9.9 eV against a measured 8.9 (Afanas'ev and Stesmans, 2000), and MgO's barriers on GaN are 2.3 eV for holes and 0.1 for electrons, against a measured 1.2 and 2.8 (Supardan and colleagues, 2019)."], "against_photoemission": "This very pair wasn't compared. In the check's HfO₂ on 4H-SiC, the insulator's conduction edge over the channel's valence edge is 0.23 eV above one group's measured value, and the barrier for holes is 0.57 eV above one group's measured value. This design may miss by another amount.", "quench_ps": 13.8, "partly_crystallised": false, "strongest_bragg_peak_of_the_cations": 0.245, "barriers_ev": {"electrons": 0.74, "holes": 1.702}, "r2scan_gap_at_one_k_point_ev": 2.721, "largest_force_left_ev_angstrom": 0.116, "structure_from_learned_potential": {"lattice_angstrom": [[9.228, 5.328, 0.0], [-9.228, 5.328, 0.0], [0.0, 0.0, 43.618]], "sites_fractional": [["Si", 0.9977, 0.5006, 0.6278], ["Si", 0.1628, 0.8327, 0.6289], ["Si", 0.0, 0.0011, 0.6283], ["Si", 0.1604, 0.3328, 0.6294], ["Si", 0.3309, 0.6671, 0.6286], ["Si", 0.3318, 0.168, 0.6278], ["Si", 0.4958, 0.5004, 0.628], ["Si", 0.6672, 0.8346, 0.627], ["Si", 0.5015, 0.0007, 0.629], ["Si", 0.6628, 0.3327, 0.6267], ["Si", 0.8294, 0.6676, 0.6277], ["Si", 0.8343, 0.1721, 0.6276], ["C", 0.1641, 0.6677, 0.6141], ["C", 0.3322, 0.9993, 0.6151], ["C", 0.1653, 0.1684, 0.6143], ["C", 0.3285, 0.499, 0.6145], ["C", 0.499, 0.8337, 0.6142], ["C", 0.4973, 0.3342, 0.6135], ["C", 0.6642, 0.6666, 0.6132], ["C", 0.8342, 0.0032, 0.6141], ["C", 0.6652, 0.167, 0.6135], ["C", 0.8313, 0.501, 0.614], ["C", 0.9977, 0.8334, 0.614], ["C", 0.9992, 0.3366, 0.6134], ["Si", 0.1662, 0.6668, 0.5707], ["Si", 0.3331, 0.9996, 0.571], ["Si", 0.1664, 0.1672, 0.5707], ["Si", 0.3321, 0.4995, 0.5709], ["Si", 0.4996, 0.8334, 0.5707], ["Si", 0.4993, 0.3335, 0.5703], ["Si", 0.6662, 0.6666, 0.5702], ["Si", 0.8337, 0.0007, 0.5706], ["Si", 0.6662, 0.1664, 0.5704], ["Si", 0.8331, 0.5003, 0.5704], ["Si", 0.9997, 0.8333, 0.5706], ["Si", 0.0002, 0.3341, 0.5703], ["C", 0.1667, 0.5, 0.5562], ["C", 0.3333, 0.8333, 0.5562], ["C", 0.1667, 1.0, 0.5562], ["C", 0.3333, 0.3333, 0.5562], ["C", 0.5, 0.6667, 0.5562], ["C", 0.5, 0.1667, 0.5562], ["C", 0.6667, 0.5, 0.5562], ["C", 0.8333, 0.8333, 0.5562], ["C", 0.6667, 1.0, 0.5562], ["C", 0.8333, 0.3333, 0.5562], ["C", 0.0, 0.6667, 0.5562], ["C", 0.0, 0.1667, 0.5562], ["Si", 0.1667, 0.5, 0.5128], ["Si", 0.3333, 0.8333, 0.5128], ["Si", 0.1667, 1.0, 0.5128], ["Si", 0.3333, 0.3333, 0.5128], ["Si", 0.5, 0.6667, 0.5128], ["Si", 0.5, 0.1667, 0.5128], ["Si", 0.6667, 0.5, 0.5128], ["Si", 0.8333, 0.8333, 0.5128], ["Si", 0.6667, 1.0, 0.5128], ["Si", 0.8333, 0.3333, 0.5128], ["Si", 0.0, 0.6667, 0.5128], ["Si", 0.0, 0.1667, 0.5128], ["C", 0.1667, 0.6667, 0.4984], ["C", 0.3333, 0.0, 0.4984], ["C", 0.1667, 0.1667, 0.4984], ["C", 0.3333, 0.5, 0.4984], ["C", 0.5, 0.8333, 0.4984], ["C", 0.5, 0.3333, 0.4984], ["C", 0.6667, 0.6667, 0.4984], ["C", 0.8333, 0.0, 0.4984], ["C", 0.6667, 0.1667, 0.4984], ["C", 0.8333, 0.5, 0.4984], ["C", 0.0, 0.8333, 0.4984], ["C", 0.0, 0.3333, 0.4984], ["Si", 0.1667, 0.6667, 0.4551], ["Si", 0.3333, 0.0, 0.4551], ["Si", 0.1667, 0.1667, 0.4551], ["Si", 0.3333, 0.5, 0.4551], ["Si", 0.5, 0.8333, 0.4551], ["Si", 0.5, 0.3333, 0.4551], ["Si", 0.6667, 0.6667, 0.4551], ["Si", 0.8333, 0.0, 0.4551], ["Si", 0.6667, 0.1667, 0.4551], ["Si", 0.8333, 0.5, 0.4551], ["Si", 0.0, 0.8333, 0.4551], ["Si", 0.0, 0.3333, 0.4551], ["C", 1.0, 0.5, 0.4408], ["C", 0.1667, 0.8333, 0.4408], ["C", 0.0, 0.0, 0.4408], ["C", 0.1667, 0.3333, 0.4408], ["C", 0.3333, 0.6667, 0.4408], ["C", 0.3333, 0.1667, 0.4408], ["C", 0.5, 0.5, 0.4408], ["C", 0.6667, 0.8333, 0.4408], ["C", 0.5, 1.0, 0.4408], ["C", 0.6667, 0.3333, 0.4408], ["C", 0.8333, 0.6667, 0.4408], ["C", 0.8333, 0.1667, 0.4408], ["Si", 1.0, 0.5, 0.3974], ["Si", 0.1667, 0.8333, 0.3974], ["Si", 0.0, 0.0, 0.3974], ["Si", 0.1667, 0.3333, 0.3974], ["Si", 0.3333, 0.6667, 0.3974], ["Si", 0.3333, 0.1667, 0.3974], ["Si", 0.5, 0.5, 0.3974], ["Si", 0.6667, 0.8333, 0.3974], ["Si", 0.5, 1.0, 0.3974], ["Si", 0.6667, 0.3333, 0.3974], ["Si", 0.8333, 0.6667, 0.3974], ["Si", 0.8333, 0.1667, 0.3974], ["C", 0.1667, 0.6667, 0.3829], ["C", 0.3333, 0.0, 0.3829], ["C", 0.1667, 0.1667, 0.3829], ["C", 0.3333, 0.5, 0.3829], ["C", 0.5, 0.8333, 0.3829], ["C", 0.5, 0.3333, 0.3829], ["C", 0.6667, 0.6667, 0.3829], ["C", 0.8333, 0.0, 0.3829], ["C", 0.6667, 0.1667, 0.3829], ["C", 0.8333, 0.5, 0.3829], ["C", 0.0, 0.8333, 0.3829], ["C", 0.0, 0.3333, 0.3829], ["H", 0.1667, 0.6667, 0.3584], ["H", 0.3333, 0.0, 0.3584], ["H", 0.1667, 0.1667, 0.3584], ["H", 0.3333, 0.5, 0.3584], ["H", 0.5, 0.8333, 0.3584], ["H", 0.5, 0.3333, 0.3584], ["H", 0.6667, 0.6667, 0.3584], ["H", 0.8333, 0.0, 0.3584], ["H", 0.6667, 0.1667, 0.3584], ["H", 0.8333, 0.5, 0.3584], ["H", 0.0, 0.8333, 0.3584], ["H", 0.0, 0.3333, 0.3584], ["Si", 0.0041, 0.5052, 0.0016], ["Si", 0.1674, 0.8315, 0.9996], ["Si", 0.0027, 0.9984, 0.9991], ["Si", 0.1683, 0.3343, 1.0], ["Si", 0.3349, 0.6665, 0.9998], ["Si", 0.3346, 0.1708, 0.9993], ["Si", 0.5084, 0.5036, 0.9995], ["Si", 0.6685, 0.8387, 0.9987], ["Si", 0.5003, 0.0029, 0.0005], ["Si", 0.675, 0.339, 0.9995], ["Si", 0.8377, 0.6719, 0.9998], ["Si", 0.8344, 0.1658, 0.0004], ["C", 0.1714, 0.6693, 0.015], ["C", 0.3327, 0.0016, 0.0135], ["C", 0.1669, 0.1674, 0.0141], ["C", 0.3381, 0.5009, 0.0136], ["C", 0.5005, 0.8348, 0.0139], ["C", 0.5051, 0.3356, 0.0135], ["C", 0.6704, 0.6717, 0.0136], ["C", 0.837, 0.0008, 0.0139], ["C", 0.669, 0.1693, 0.0143], ["C", 0.8369, 0.5051, 0.0149], ["C", 0.0035, 0.8346, 0.0144], ["C", 0.0012, 0.3347, 0.0141], ["Si", 0.1677, 0.6675, 0.058], ["Si", 0.3329, 0.0002, 0.0574], ["Si", 0.1664, 0.1665, 0.0575], ["Si", 0.3344, 0.5002, 0.0574], ["Si", 0.5, 0.8334, 0.0575], ["Si", 0.5009, 0.3337, 0.0573], ["Si", 0.6673, 0.6677, 0.0574], ["Si", 0.8341, 1.0, 0.0574], ["Si", 0.667, 0.1673, 0.0577], ["Si", 0.8336, 0.5009, 0.0579], ["Si", 0.0006, 0.8335, 0.0577], ["Si", 0.0, 0.3332, 0.0577], ["C", 0.1667, 0.5, 0.072], ["C", 0.3333, 0.8333, 0.072], ["C", 0.1667, 1.0, 0.072], ["C", 0.3333, 0.3333, 0.072], ["C", 0.5, 0.6667, 0.072], ["C", 0.5, 0.1667, 0.072], ["C", 0.6667, 0.5, 0.072], ["C", 0.8333, 0.8333, 0.072], ["C", 0.6667, 1.0, 0.072], ["C", 0.8333, 0.3333, 0.072], ["C", 0.0, 0.6667, 0.072], ["C", 0.0, 0.1667, 0.072], ["Si", 0.1667, 0.5, 0.1154], ["Si", 0.3333, 0.8333, 0.1154], ["Si", 0.1667, 1.0, 0.1154], ["Si", 0.3333, 0.3333, 0.1154], ["Si", 0.5, 0.6667, 0.1154], ["Si", 0.5, 0.1667, 0.1154], ["Si", 0.6667, 0.5, 0.1154], ["Si", 0.8333, 0.8333, 0.1154], ["Si", 0.6667, 1.0, 0.1154], ["Si", 0.8333, 0.3333, 0.1154], ["Si", 0.0, 0.6667, 0.1154], ["Si", 0.0, 0.1667, 0.1154], ["C", 0.1667, 0.6667, 0.1299], ["C", 0.3333, 0.0, 0.1299], ["C", 0.1667, 0.1667, 0.1299], ["C", 0.3333, 0.5, 0.1299], ["C", 0.5, 0.8333, 0.1299], ["C", 0.5, 0.3333, 0.1299], ["C", 0.6667, 0.6667, 0.1299], ["C", 0.8333, 0.0, 0.1299], ["C", 0.6667, 0.1667, 0.1299], ["C", 0.8333, 0.5, 0.1299], ["C", 0.0, 0.8333, 0.1299], ["C", 0.0, 0.3333, 0.1299], ["Si", 0.1667, 0.6667, 0.1732], ["Si", 0.3333, 0.0, 0.1732], ["Si", 0.1667, 0.1667, 0.1732], ["Si", 0.3333, 0.5, 0.1732], ["Si", 0.5, 0.8333, 0.1732], ["Si", 0.5, 0.3333, 0.1732], ["Si", 0.6667, 0.6667, 0.1732], ["Si", 0.8333, 0.0, 0.1732], ["Si", 0.6667, 0.1667, 0.1732], ["Si", 0.8333, 0.5, 0.1732], ["Si", 0.0, 0.8333, 0.1732], ["Si", 0.0, 0.3333, 0.1732], ["C", 1.0, 0.5, 0.1875], ["C", 0.1667, 0.8333, 0.1875], ["C", 0.0, 0.0, 0.1875], ["C", 0.1667, 0.3333, 0.1875], ["C", 0.3333, 0.6667, 0.1875], ["C", 0.3333, 0.1667, 0.1875], ["C", 0.5, 0.5, 0.1875], ["C", 0.6667, 0.8333, 0.1875], ["C", 0.5, 1.0, 0.1875], ["C", 0.6667, 0.3333, 0.1875], ["C", 0.8333, 0.6667, 0.1875], ["C", 0.8333, 0.1667, 0.1875], ["Si", 1.0, 0.5, 0.2309], ["Si", 0.1667, 0.8333, 0.2309], ["Si", 0.0, 0.0, 0.2309], ["Si", 0.1667, 0.3333, 0.2309], ["Si", 0.3333, 0.6667, 0.2309], ["Si", 0.3333, 0.1667, 0.2309], ["Si", 0.5, 0.5, 0.2309], ["Si", 0.6667, 0.8333, 0.2309], ["Si", 0.5, 1.0, 0.2309], ["Si", 0.6667, 0.3333, 0.2309], ["Si", 0.8333, 0.6667, 0.2309], ["Si", 0.8333, 0.1667, 0.2309], ["C", 0.1667, 0.6667, 0.2454], ["C", 0.3333, 0.0, 0.2454], ["C", 0.1667, 0.1667, 0.2454], ["C", 0.3333, 0.5, 0.2454], ["C", 0.5, 0.8333, 0.2454], ["C", 0.5, 0.3333, 0.2454], ["C", 0.6667, 0.6667, 0.2454], ["C", 0.8333, 0.0, 0.2454], ["C", 0.6667, 0.1667, 0.2454], ["C", 0.8333, 0.5, 0.2454], ["C", 0.0, 0.8333, 0.2454], ["C", 0.0, 0.3333, 0.2454], ["H", 0.1667, 0.6667, 0.2699], ["H", 0.3333, 0.0, 0.2699], ["H", 0.1667, 0.1667, 0.2699], ["H", 0.3333, 0.5, 0.2699], ["H", 0.5, 0.8333, 0.2699], ["H", 0.5, 0.3333, 0.2699], ["H", 0.6667, 0.6667, 0.2699], ["H", 0.8333, 0.0, 0.2699], ["H", 0.6667, 0.1667, 0.2699], ["H", 0.8333, 0.5, 0.2699], ["H", 0.0, 0.8333, 0.2699], ["H", 0.0, 0.3333, 0.2699], ["O", 0.1893, 0.0426, 0.9096], ["O", 0.0678, 0.2556, 0.7912], ["Zn", 0.7704, 0.9387, 0.8735], ["Hf", 0.0053, 0.8567, 0.6981], ["O", 0.6378, 0.5963, 0.8938], ["O", 0.1152, 0.4131, 0.8455], ["Zn", 0.4912, 0.1607, 0.6876], ["Zn", 0.3148, 0.9816, 0.7486], ["Hf", 0.2467, 0.3903, 0.818], ["Hf", 0.8119, 0.4769, 0.6943], ["Hf", 0.169, 0.6481, 0.9308], ["O", 0.9974, 0.6425, 0.8429], ["Zn", 0.2082, 0.1955, 0.6908], ["O", 0.1263, 0.5001, 0.7238], ["O", 0.0444, 0.554, 0.7897], ["O", 0.6658, 0.8589, 0.9618], ["O", 0.6987, 0.3594, 0.9618], ["O", 0.6113, 0.8631, 0.8999], ["O", 0.1563, 0.8127, 0.9615], ["O", 0.0104, 0.5153, 0.9644], ["O", 0.3215, 0.2832, 0.7871], ["Hf", 0.6869, 0.513, 0.9314], ["O", 0.3322, 0.6959, 0.9006], ["O", 0.1975, 0.0073, 0.7863], ["Hf", 0.2168, 0.6313, 0.7657], ["Hf", 0.5479, 0.7021, 0.8127], ["Hf", 0.4828, 0.6537, 0.8807], ["O", 0.88, 0.6248, 0.9078], ["O", 0.5072, 0.2695, 0.8494], ["O", 0.9095, 0.0042, 0.7729], ["O", 0.6242, 0.0296, 0.7453], ["O", 0.3367, 0.1709, 0.6655], ["O", 0.1716, 0.3363, 0.9623], ["Hf", 0.8576, 0.4588, 0.8156], ["Hf", 0.6472, 0.0022, 0.9346], ["Hf", 0.1289, 0.1335, 0.7637], ["O", 0.4966, 0.5108, 0.6652], ["O", 0.3193, 0.6699, 0.6657], ["O", 0.4424, 0.5175, 0.8404], ["Hf", 0.6293, 0.6649, 0.694], ["O", 0.7382, 0.4376, 0.7735], ["Hf", 0.8367, 0.687, 0.8628], ["O", 0.4968, 0.1276, 0.7899], ["O", 0.6733, 0.835, 0.6645], ["O", 0.1475, 0.0043, 0.7257], ["O", 0.5713, 0.3186, 0.9083], ["O", 0.8409, 0.1848, 0.6648], ["O", 0.8224, 0.6666, 0.666], ["Zn", 0.1398, 0.1692, 0.9382], ["O", 0.2922, 0.8163, 0.7916], ["O", 0.5512, 0.7503, 0.7216], ["O", 0.908, 0.8799, 0.8953], ["Hf", 0.1056, 0.8068, 0.8125], ["O", 0.6721, 0.5164, 0.7172], ["O", 0.4789, 0.0268, 0.9052], ["O", 0.1628, 0.7953, 0.9027], ["O", 0.1377, 0.318, 0.6669], ["O", 0.6523, 0.9222, 0.7974], ["Zn", 0.4888, 0.9536, 0.8077], ["O", 0.3554, 0.4548, 0.9002], ["Hf", 0.6257, 0.2072, 0.8755], ["O", 0.8411, 0.6804, 0.9618], ["O", 0.2743, 0.7923, 0.7312], ["O", 0.8451, 0.0678, 0.7156], ["Zn", 0.8718, 0.3416, 0.9418], ["Zn", 0.459, 0.3784, 0.8773], ["Hf", 0.9807, 0.3079, 0.8787], ["O", 0.4262, 0.7556, 0.8446], ["O", 0.7974, 0.2468, 0.7935], ["O", 0.8168, 0.323, 0.7193], ["Zn", 0.3453, 0.4877, 0.9424], ["Zn", 0.3965, 0.1098, 0.9315], ["O", 0.9921, 0.5, 0.6665], ["O", 0.5009, 0.0095, 0.9628], ["O", 0.0518, 0.1869, 0.8992], ["O", 0.0088, 0.9854, 0.9612], ["Hf", 0.1775, 0.667, 0.6955], ["O", 0.9048, 0.1006, 0.85], ["O", 0.3274, 0.1802, 0.9622], ["O", 0.148, 0.8214, 0.6672], ["O", 0.8231, 0.1589, 0.9626], ["O", 0.7713, 0.1851, 0.9057], ["O", 0.6888, 0.7636, 0.8477], ["O", 0.9619, 0.7475, 0.7791], ["O", 0.9887, 0.8808, 0.84], ["Hf", 0.863, 0.1128, 0.8057], ["O", 0.734, 0.5381, 0.8309], ["O", 0.9786, 0.6602, 0.714], ["O", 0.0363, 0.4581, 0.9103], ["O", 0.5474, 0.0312, 0.8496], ["Hf", 0.784, 0.632, 0.7582], ["O", 0.6555, 0.6974, 0.775], ["Zn", 0.68, 0.0073, 0.6873], ["Hf", 0.361, 0.1569, 0.8166], ["Hf", 0.3593, 0.8712, 0.8736], ["O", 0.0115, 0.9971, 0.6659], ["O", 0.8203, 0.7977, 0.7223], ["Hf", 0.0869, 0.0515, 0.8713], ["O", 0.8186, 0.3285, 0.8538], ["O", 0.3433, 0.5738, 0.7888], ["O", 0.5157, 0.0097, 0.6668], ["O", 0.5251, 0.5102, 0.9612], ["O", 0.1342, 0.2454, 0.7256], ["O", 0.4719, 0.165, 0.7299], ["O", 0.6601, 0.3338, 0.6645], ["Hf", 0.9825, 0.2778, 0.7035], ["Hf", 0.7127, 0.9055, 0.7481], ["O", 0.2669, 0.9597, 0.8443], ["Hf", 0.0147, 0.8344, 0.9287], ["Hf", 0.6505, 0.2219, 0.7565], ["O", 0.3229, 0.6518, 0.9617], ["O", 0.228, 0.2126, 0.8437]]}, "structure_after_r2scan": {"lattice_angstrom": [[9.228, 5.328, 0.0], [-9.228, 5.328, 0.0], [0.0, 0.0, 43.618]], "sites_fractional": [["Si", 0.9981, 0.4989, 0.6279], ["Si", 0.1631, 0.831, 0.6291], ["Si", 0.0, 0.9996, 0.6285], ["Si", 0.1604, 0.331, 0.6294], ["Si", 0.331, 0.6658, 0.6289], ["Si", 0.3315, 0.1666, 0.628], ["Si", 0.4953, 0.4983, 0.6281], ["Si", 0.6666, 0.833, 0.6277], ["Si", 0.5013, 0.9993, 0.6291], ["Si", 0.6625, 0.331, 0.6267], ["Si", 0.8293, 0.6661, 0.6278], ["Si", 0.8338, 0.1702, 0.6279], ["C", 0.1645, 0.6663, 0.6142], ["C", 0.332, 0.9981, 0.6152], ["C", 0.1651, 0.1668, 0.6143], ["C", 0.3285, 0.4978, 0.6146], ["C", 0.4989, 0.8324, 0.6144], ["C", 0.4971, 0.3326, 0.6135], ["C", 0.6639, 0.6654, 0.6135], ["C", 0.8337, 0.0013, 0.6144], ["C", 0.6652, 0.1657, 0.6135], ["C", 0.8314, 0.4996, 0.6141], ["C", 0.9979, 0.8321, 0.6142], ["C", 0.999, 0.3347, 0.6135], ["Si", 0.1662, 0.6666, 0.5708], ["Si", 0.3331, 0.9993, 0.5711], ["Si", 0.1664, 0.1669, 0.5708], ["Si", 0.332, 0.4993, 0.571], ["Si", 0.4997, 0.8331, 0.5709], ["Si", 0.4992, 0.3332, 0.5704], ["Si", 0.6661, 0.6664, 0.5704], ["Si", 0.8336, 0.0003, 0.5708], ["Si", 0.6663, 0.1661, 0.5704], ["Si", 0.8332, 0.5, 0.5705], ["Si", 0.9997, 0.833, 0.5707], ["Si", 0.0001, 0.3338, 0.5705], ["C", 0.1667, 0.5, 0.5562], ["C", 0.3333, 0.8333, 0.5562], ["C", 0.1667, 1.0, 0.5562], ["C", 0.3333, 0.3333, 0.5562], ["C", 0.5, 0.6667, 0.5562], ["C", 0.5, 0.1667, 0.5562], ["C", 0.6667, 0.5, 0.5562], ["C", 0.8333, 0.8333, 0.5562], ["C", 0.6667, 1.0, 0.5562], ["C", 0.8333, 0.3333, 0.5562], ["C", 0.0, 0.6667, 0.5562], ["C", 0.0, 0.1667, 0.5562], ["Si", 0.1667, 0.5, 0.5128], ["Si", 0.3333, 0.8333, 0.5128], ["Si", 0.1667, 1.0, 0.5128], ["Si", 0.3333, 0.3333, 0.5128], ["Si", 0.5, 0.6667, 0.5128], ["Si", 0.5, 0.1667, 0.5128], ["Si", 0.6667, 0.5, 0.5128], ["Si", 0.8333, 0.8333, 0.5128], ["Si", 0.6667, 1.0, 0.5128], ["Si", 0.8333, 0.3333, 0.5128], ["Si", 0.0, 0.6667, 0.5128], ["Si", 0.0, 0.1667, 0.5128], ["C", 0.1667, 0.6667, 0.4984], ["C", 0.3333, 0.0, 0.4984], ["C", 0.1667, 0.1667, 0.4984], ["C", 0.3333, 0.5, 0.4984], ["C", 0.5, 0.8333, 0.4984], ["C", 0.5, 0.3333, 0.4984], ["C", 0.6667, 0.6667, 0.4984], ["C", 0.8333, 0.0, 0.4984], ["C", 0.6667, 0.1667, 0.4984], ["C", 0.8333, 0.5, 0.4984], ["C", 0.0, 0.8333, 0.4984], ["C", 0.0, 0.3333, 0.4984], ["Si", 0.1667, 0.6667, 0.4551], ["Si", 0.3333, 0.0, 0.4551], ["Si", 0.1667, 0.1667, 0.4551], ["Si", 0.3333, 0.5, 0.4551], ["Si", 0.5, 0.8333, 0.4551], ["Si", 0.5, 0.3333, 0.4551], ["Si", 0.6667, 0.6667, 0.4551], ["Si", 0.8333, 0.0, 0.4551], ["Si", 0.6667, 0.1667, 0.4551], ["Si", 0.8333, 0.5, 0.4551], ["Si", 0.0, 0.8333, 0.4551], ["Si", 0.0, 0.3333, 0.4551], ["C", 1.0, 0.5, 0.4408], ["C", 0.1667, 0.8333, 0.4408], ["C", 0.0, 0.0, 0.4408], ["C", 0.1667, 0.3333, 0.4408], ["C", 0.3333, 0.6667, 0.4408], ["C", 0.3333, 0.1667, 0.4408], ["C", 0.5, 0.5, 0.4408], ["C", 0.6667, 0.8333, 0.4408], ["C", 0.5, 1.0, 0.4408], ["C", 0.6667, 0.3333, 0.4408], ["C", 0.8333, 0.6667, 0.4408], ["C", 0.8333, 0.1667, 0.4408], ["Si", 1.0, 0.5, 0.3974], ["Si", 0.1667, 0.8333, 0.3974], ["Si", 0.0, 0.0, 0.3974], ["Si", 0.1667, 0.3333, 0.3974], ["Si", 0.3333, 0.6667, 0.3974], ["Si", 0.3333, 0.1667, 0.3974], ["Si", 0.5, 0.5, 0.3974], ["Si", 0.6667, 0.8333, 0.3974], ["Si", 0.5, 1.0, 0.3974], ["Si", 0.6667, 0.3333, 0.3974], ["Si", 0.8333, 0.6667, 0.3974], ["Si", 0.8333, 0.1667, 0.3974], ["C", 0.1667, 0.6667, 0.3829], ["C", 0.3333, 0.0, 0.3829], ["C", 0.1667, 0.1667, 0.3829], ["C", 0.3333, 0.5, 0.3829], ["C", 0.5, 0.8333, 0.3829], ["C", 0.5, 0.3333, 0.3829], ["C", 0.6667, 0.6667, 0.3829], ["C", 0.8333, 0.0, 0.3829], ["C", 0.6667, 0.1667, 0.3829], ["C", 0.8333, 0.5, 0.3829], ["C", 0.0, 0.8333, 0.3829], ["C", 0.0, 0.3333, 0.3829], ["H", 0.1667, 0.6667, 0.3584], ["H", 0.3333, 0.0, 0.3584], ["H", 0.1667, 0.1667, 0.3584], ["H", 0.3333, 0.5, 0.3584], ["H", 0.5, 0.8333, 0.3584], ["H", 0.5, 0.3333, 0.3584], ["H", 0.6667, 0.6667, 0.3584], ["H", 0.8333, 0.0, 0.3584], ["H", 0.6667, 0.1667, 0.3584], ["H", 0.8333, 0.5, 0.3584], ["H", 0.0, 0.8333, 0.3584], ["H", 0.0, 0.3333, 0.3584], ["Si", 0.0026, 0.5025, 0.0015], ["Si", 0.1663, 0.8289, 0.9998], ["Si", 0.002, 0.9963, 0.9993], ["Si", 0.1673, 0.3319, 0.0], ["Si", 0.3335, 0.6642, 1.0], ["Si", 0.334, 0.1685, 0.9994], ["Si", 0.5074, 0.5015, 0.9998], ["Si", 0.667, 0.8364, 0.9993], ["Si", 0.4996, 0.0008, 0.0006], ["Si", 0.6737, 0.3366, 0.9997], ["Si", 0.8361, 0.6698, 0.0001], ["Si", 0.8331, 0.1633, 0.0006], ["C", 0.17, 0.6668, 0.0151], ["C", 0.3321, 0.9996, 0.0135], ["C", 0.1664, 0.1655, 0.0141], ["C", 0.3371, 0.499, 0.0137], ["C", 0.4991, 0.8328, 0.0141], ["C", 0.504, 0.3336, 0.0137], ["C", 0.6691, 0.6698, 0.0139], ["C", 0.8363, 0.9989, 0.0141], ["C", 0.668, 0.1673, 0.0145], ["C", 0.8359, 0.5031, 0.0149], ["C", 0.0025, 0.8325, 0.0145], ["C", 0.0003, 0.3326, 0.0141], ["Si", 0.1675, 0.6671, 0.058], ["Si", 0.3327, 0.9997, 0.0573], ["Si", 0.1662, 0.1661, 0.0574], ["Si", 0.3342, 0.4998, 0.0574], ["Si", 0.4995, 0.8329, 0.0575], ["Si", 0.5008, 0.3333, 0.0573], ["Si", 0.667, 0.6674, 0.0574], ["Si", 0.834, 0.9997, 0.0574], ["Si", 0.6668, 0.167, 0.0577], ["Si", 0.8335, 0.5006, 0.0579], ["Si", 0.0004, 0.8331, 0.0577], ["Si", 0.9998, 0.3328, 0.0576], ["C", 0.1667, 0.5, 0.072], ["C", 0.3333, 0.8333, 0.072], ["C", 0.1667, 1.0, 0.072], ["C", 0.3333, 0.3333, 0.072], ["C", 0.5, 0.6667, 0.072], ["C", 0.5, 0.1667, 0.072], ["C", 0.6667, 0.5, 0.072], ["C", 0.8333, 0.8333, 0.072], ["C", 0.6667, 1.0, 0.072], ["C", 0.8333, 0.3333, 0.072], ["C", 0.0, 0.6667, 0.072], ["C", 0.0, 0.1667, 0.072], ["Si", 0.1667, 0.5, 0.1154], ["Si", 0.3333, 0.8333, 0.1154], ["Si", 0.1667, 1.0, 0.1154], ["Si", 0.3333, 0.3333, 0.1154], ["Si", 0.5, 0.6667, 0.1154], ["Si", 0.5, 0.1667, 0.1154], ["Si", 0.6667, 0.5, 0.1154], ["Si", 0.8333, 0.8333, 0.1154], ["Si", 0.6667, 1.0, 0.1154], ["Si", 0.8333, 0.3333, 0.1154], ["Si", 0.0, 0.6667, 0.1154], ["Si", 0.0, 0.1667, 0.1154], ["C", 0.1667, 0.6667, 0.1299], ["C", 0.3333, 0.0, 0.1299], ["C", 0.1667, 0.1667, 0.1299], ["C", 0.3333, 0.5, 0.1299], ["C", 0.5, 0.8333, 0.1299], ["C", 0.5, 0.3333, 0.1299], ["C", 0.6667, 0.6667, 0.1299], ["C", 0.8333, 0.0, 0.1299], ["C", 0.6667, 0.1667, 0.1299], ["C", 0.8333, 0.5, 0.1299], ["C", 0.0, 0.8333, 0.1299], ["C", 0.0, 0.3333, 0.1299], ["Si", 0.1667, 0.6667, 0.1732], ["Si", 0.3333, 0.0, 0.1732], ["Si", 0.1667, 0.1667, 0.1732], ["Si", 0.3333, 0.5, 0.1732], ["Si", 0.5, 0.8333, 0.1732], ["Si", 0.5, 0.3333, 0.1732], ["Si", 0.6667, 0.6667, 0.1732], ["Si", 0.8333, 0.0, 0.1732], ["Si", 0.6667, 0.1667, 0.1732], ["Si", 0.8333, 0.5, 0.1732], ["Si", 0.0, 0.8333, 0.1732], ["Si", 0.0, 0.3333, 0.1732], ["C", 1.0, 0.5, 0.1875], ["C", 0.1667, 0.8333, 0.1875], ["C", 0.0, 0.0, 0.1875], ["C", 0.1667, 0.3333, 0.1875], ["C", 0.3333, 0.6667, 0.1875], ["C", 0.3333, 0.1667, 0.1875], ["C", 0.5, 0.5, 0.1875], ["C", 0.6667, 0.8333, 0.1875], ["C", 0.5, 1.0, 0.1875], ["C", 0.6667, 0.3333, 0.1875], ["C", 0.8333, 0.6667, 0.1875], ["C", 0.8333, 0.1667, 0.1875], ["Si", 1.0, 0.5, 0.2309], ["Si", 0.1667, 0.8333, 0.2309], ["Si", 0.0, 0.0, 0.2309], ["Si", 0.1667, 0.3333, 0.2309], ["Si", 0.3333, 0.6667, 0.2309], ["Si", 0.3333, 0.1667, 0.2309], ["Si", 0.5, 0.5, 0.2309], ["Si", 0.6667, 0.8333, 0.2309], ["Si", 0.5, 1.0, 0.2309], ["Si", 0.6667, 0.3333, 0.2309], ["Si", 0.8333, 0.6667, 0.2309], ["Si", 0.8333, 0.1667, 0.2309], ["C", 0.1667, 0.6667, 0.2454], ["C", 0.3333, 0.0, 0.2454], ["C", 0.1667, 0.1667, 0.2454], ["C", 0.3333, 0.5, 0.2454], ["C", 0.5, 0.8333, 0.2454], ["C", 0.5, 0.3333, 0.2454], ["C", 0.6667, 0.6667, 0.2454], ["C", 0.8333, 0.0, 0.2454], ["C", 0.6667, 0.1667, 0.2454], ["C", 0.8333, 0.5, 0.2454], ["C", 0.0, 0.8333, 0.2454], ["C", 0.0, 0.3333, 0.2454], ["H", 0.1667, 0.6667, 0.2699], ["H", 0.3333, 0.0, 0.2699], ["H", 0.1667, 0.1667, 0.2699], ["H", 0.3333, 0.5, 0.2699], ["H", 0.5, 0.8333, 0.2699], ["H", 0.5, 0.3333, 0.2699], ["H", 0.6667, 0.6667, 0.2699], ["H", 0.8333, 0.0, 0.2699], ["H", 0.6667, 0.1667, 0.2699], ["H", 0.8333, 0.5, 0.2699], ["H", 0.0, 0.8333, 0.2699], ["H", 0.0, 0.3333, 0.2699], ["O", 0.1913, 0.0369, 0.9102], ["O", 0.063, 0.2408, 0.793], ["Zn", 0.7724, 0.9299, 0.8744], ["Hf", 0.0037, 0.851, 0.6978], ["O", 0.6397, 0.5889, 0.8937], ["O", 0.1213, 0.4088, 0.847], ["Zn", 0.4893, 0.1585, 0.6871], ["Zn", 0.3138, 0.977, 0.7475], ["Hf", 0.2452, 0.3825, 0.8182], ["Hf", 0.8128, 0.4712, 0.6939], ["Hf", 0.1664, 0.6409, 0.9306], ["O", 0.9971, 0.6323, 0.8425], ["Zn", 0.2019, 0.1883, 0.6904], ["O", 0.126, 0.494, 0.7233], ["O", 0.0408, 0.5171, 0.7893], ["O", 0.6627, 0.8542, 0.9623], ["O", 0.6968, 0.3558, 0.962], ["O", 0.611, 0.8556, 0.9004], ["O", 0.1542, 0.8072, 0.9617], ["O", 0.0078, 0.5104, 0.9642], ["O", 0.3186, 0.2731, 0.7869], ["Hf", 0.6854, 0.5075, 0.9321], ["O", 0.3323, 0.6891, 0.9012], ["O", 0.1896, 0.9961, 0.7868], ["Hf", 0.2138, 0.6188, 0.7665], ["Hf", 0.5495, 0.6911, 0.8127], ["Hf", 0.4832, 0.6471, 0.8808], ["O", 0.8811, 0.6179, 0.9089], ["O", 0.5076, 0.2601, 0.8486], ["O", 0.9065, 0.9928, 0.7733], ["O", 0.6239, 0.0211, 0.7429], ["O", 0.3345, 0.1682, 0.6657], ["O", 0.1709, 0.3325, 0.9623], ["Hf", 0.856, 0.4502, 0.8146], ["Hf", 0.6458, 0.9964, 0.935], ["Hf", 0.1256, 0.1257, 0.764], ["O", 0.4952, 0.5046, 0.6653], ["O", 0.3202, 0.6678, 0.6661], ["O", 0.4422, 0.5074, 0.8408], ["Hf", 0.628, 0.6577, 0.6939], ["O", 0.7312, 0.4252, 0.7737], ["Hf", 0.8361, 0.6773, 0.8633], ["O", 0.4884, 0.1089, 0.7885], ["O", 0.6716, 0.8317, 0.6654], ["O", 0.1453, 0.9965, 0.7258], ["O", 0.5712, 0.3114, 0.9081], ["O", 0.8387, 0.1822, 0.6651], ["O", 0.8228, 0.6644, 0.6662], ["Zn", 0.1415, 0.1657, 0.9383], ["O", 0.2815, 0.7972, 0.7941], ["O", 0.5489, 0.7346, 0.7232], ["O", 0.9097, 0.8743, 0.8957], ["Hf", 0.1043, 0.8027, 0.8139], ["O", 0.6728, 0.5093, 0.7168], ["O", 0.4777, 0.0196, 0.9051], ["O", 0.1617, 0.7884, 0.9026], ["O", 0.1372, 0.3144, 0.6669], ["O", 0.6463, 0.9092, 0.7963], ["Zn", 0.4824, 0.9382, 0.808], ["O", 0.3599, 0.4494, 0.9007], ["Hf", 0.6258, 0.1989, 0.8749], ["O", 0.8377, 0.6768, 0.9621], ["O", 0.2711, 0.7853, 0.7324], ["O", 0.8475, 0.0619, 0.7157], ["Zn", 0.8718, 0.3356, 0.9413], ["Zn", 0.4639, 0.3746, 0.8763], ["Hf", 0.9806, 0.2995, 0.8786], ["O", 0.4275, 0.7472, 0.845], ["O", 0.788, 0.2306, 0.7935], ["O", 0.8165, 0.3179, 0.7195], ["Zn", 0.3451, 0.4845, 0.9426], ["Zn", 0.3997, 0.1123, 0.9306], ["O", 0.9934, 0.4979, 0.6665], ["O", 0.5014, 0.0067, 0.9629], ["O", 0.0545, 0.1807, 0.899], ["O", 0.0094, 0.9823, 0.9615], ["Hf", 0.1784, 0.6637, 0.696], ["O", 0.9036, 0.092, 0.8502], ["O", 0.3277, 0.1766, 0.9622], ["O", 0.1477, 0.8172, 0.6674], ["O", 0.821, 0.1543, 0.9628], ["O", 0.7709, 0.1786, 0.9057], ["O", 0.6883, 0.7556, 0.8482], ["O", 0.9598, 0.716, 0.7808], ["O", 0.9862, 0.8722, 0.8406], ["Hf", 0.8568, 0.0998, 0.806], ["O", 0.7328, 0.5286, 0.8318], ["O", 0.9774, 0.6552, 0.7142], ["O", 0.0373, 0.4487, 0.9105], ["O", 0.5462, 0.0221, 0.8494], ["Hf", 0.7848, 0.6212, 0.7575], ["O", 0.6631, 0.6894, 0.776], ["Zn", 0.6785, 0.0067, 0.6882], ["Hf", 0.3606, 0.1485, 0.8161], ["Hf", 0.359, 0.863, 0.8739], ["O", 0.0124, 0.9954, 0.6662], ["O", 0.8203, 0.7918, 0.7224], ["Hf", 0.0908, 0.0451, 0.8715], ["O", 0.819, 0.3194, 0.8531], ["O", 0.3451, 0.5653, 0.789], ["O", 0.5147, 0.0073, 0.6669], ["O", 0.5248, 0.5072, 0.9615], ["O", 0.1318, 0.2387, 0.726], ["O", 0.4715, 0.1613, 0.7296], ["O", 0.6596, 0.3305, 0.6645], ["Hf", 0.9821, 0.2731, 0.7034], ["Hf", 0.7126, 0.8964, 0.7477], ["O", 0.2659, 0.9566, 0.8455], ["Hf", 0.0144, 0.8293, 0.9294], ["Hf", 0.6485, 0.2114, 0.7559], ["O", 0.3201, 0.6475, 0.962], ["O", 0.2298, 0.2059, 0.8438]]}, "definitions": "The barrier for holes is the channel's valence edge less the insulator's, and that for electrons is the insulator's conduction edge less the channel's. By our own rule, the glass's valence edge passes over one filled level for every 20 anions, which in oxides usually puts it 0.2 to 0.7 eV under the highest, and with nitrogen can put it further. Its conduction edge passes over up to as many empty levels that are spread over fewer than ten atoms.", "run_times": ["r²SCAN and HSE06 on the channel's crystal (8 atoms): 8 s on 16 vCPUs (Intel Xeon).", "melt, quench and vibrations of the glass with PET-MAD, 6 runs (108 atoms): 2,441 to 2,652 s each on 4 vCPUs (AMD EPYC).", "r²SCAN relaxation of the glass in the DFT code, 6 runs (108 atoms): 126 to 662 s each on 16 vCPUs (AMD EPYC, Intel Xeon).", "levels of the glass in the DFT code, once with HSE06 and twice with dielectric-dependent PBE0, 6 runs (108 atoms): 443 to 1,115 s each on 16 vCPUs (AMD EPYC, Intel Xeon).", "melt and quench of the insulator on the channel with PET-MAD, 10 runs (280 atoms): 715 to 3,038 s each on 16 vCPUs (AMD EPYC, Intel Xeon).", "r²SCAN relaxation of the stack in the DFT code, 10 runs (376 atoms): 343 to 700 s each on 16 vCPUs (AMD EPYC, Intel Xeon)."]}